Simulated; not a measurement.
{"formula": "TlLu(SeO4)2", "space_group": "P-3m1", "property": "relaxed structure and formation energy", "method": {"name": "r²SCAN", "program": "our DFT code", "known_error": "On oxides and halides in our tests, it missed measured formation enthalpies by 0.07 eV per atom and volumes by 1% on average. Its competing phases and elements may have used any of our builds. Put on one zero, their energies agreed within 0.13 meV per atom in nine of ten, but about one magnetic run in fifty ended in another state."}, "notes": ["The values with spin–orbit coupling rest on a further run, with no atom moved. All the others leave it out. In our tests on six compounds, our DFT code and VASP differed by 0.01 eV per atom on average in the coupling's effect on the formation energy.", "The hull is built from a list of measured and predicted phases of these elements, in the same method. Most of those were relaxed by a learned potential and then loosely by DFT, which in a few left the potential's cell as it was.", "Without spin–orbit coupling, which lowers free atoms of Tl, Pb, Bi and Po, the cohesive energy is too high.", "A label such as O1 counts that element's sites, in the structure's order.", "The gap in r²SCAN is typically 20 to 30% too narrow, by our tests."], "values": {"formation_energy_eV_per_atom": -1.466, "energy_above_hull_meV_per_atom": 14, "cohesive_energy_eV_per_atom": 4.32, "band_gap_eV": 4.7, "gap_is_direct": false, "least_direct_gap_eV": 4.78, "density_g_per_cm3": 5.11, "volume_Å3_per_atom": 18.01, "magnetic_order": "none", "formation_energy_with_spin_orbit_eV_per_atom": -1.446, "band_gap_with_spin_orbit_eV": 4.63, "least_direct_gap_with_spin_orbit_eV": 4.71, "dimensions_of_bonding": 3, "is_polar": false, "nearest_neighbours_Å": {"Se–O": 1.61, "Lu–O": 2.18, "Tl–O": 3.11}, "neighbours": {"Tl": "12 O (6 at 3.11 and 6 at 3.27 Å)", "Lu": "6 O at 2.18 Å [LuO₆ octahedron, angles 85 to 95°]", "Se": "4 O (1 at 1.61 and 3 at 1.65 Å) [SeO₄ tetrahedron]", "O1": "1 Se at 1.61 Å and 3 Tl at 3.27 Å", "O2": "1 Se at 1.65 Å, 1 Lu at 2.18 Å and 1 Tl at 3.11 Å"}, "shortest_distances_of_other_pairs_Å": {"Tl–Lu": 3.95}, "lowest_mixture_of_other_formulas": [{"formula": "Lu2(SeO4)3", "space_group": "R-3c", "share_of_atoms": 0.708, "formation_energy_eV_per_atom": -1.696, "structure_is_by_analogy": true}, {"formula": "Tl2SeO4", "space_group": "P2_12_12_1", "share_of_atoms": 0.292, "formation_energy_eV_per_atom": -0.91, "structure_is_from": "the Materials Project"}], "energy_above_that_mixture_meV_per_atom": 1}, "structure": {"cell": {"a": 5.619, "c": 7.904}, "sites": [["Tl", "1a", 0, 0, 0], ["Lu", "1b", 0, 0, 0.5], ["Se", "2d", "1/3", "2/3", 0.2546], ["O", "2d", "1/3", "2/3", 0.0508], ["O", "6i", 0.1752, 0.8248, 0.329]], "relaxed_in": "r²SCAN", "before_relaxation": {"source": "a calculated one, made by putting other elements into a structure from the Materials Project or the Crystallography Open Database and relaxing it with the learned potential PET-OMat", "space_group": "P-3m1", "cell": {"a": 5.669, "c": 8.376}, "sites": [["Tl", "1a", 0, 0, 0], ["Lu", "1b", 0, 0, 0.5], ["Se", "2d", "1/3", "2/3", 0.2695], ["O", "2d", "1/3", "2/3", 0.0736], ["O", "6i", 0.1736, 0.8264, 0.3391]]}}, "notes_on_the_results": {"notes": ["DFT reaches this structure both by itself and after a learned potential has taken the relaxation's first steps. No distortion of lower symmetry was looked for, except any that an order of spins or orbitals brings, so the crystal may be unstable against one.", "Through its 12 O, Tl shares faces with 2 Lu, and edges with 6 Tl and 6 Se. Through its 6 O, Lu shares faces with 2 Tl, and corners with 6 Se. Through its 4 O, Se shares edges with 3 Tl, and corners with 3 Lu.", "The formation energy is relative to hcp Tl, hcp Lu (ferromagnetic in r²SCAN, unlike the real metal; the moments lower that metal by about 25 meV per Lu atom), trigonal Se and O₂ molecules.", "The crystal lies 14 meV per atom above another structure of this formula, one built by analogy with a form of TlAlSe₂O₈, in space group C2/m. That structure has a formation energy of −1.479 eV per atom and 17.7 Å³ per atom, and is listed with 12 atoms in its primitive cell. On its own mesh of k-points, that structure's gap is 4.5 eV in r²SCAN.", "No moments survive from a start with parallel spins.", "The band gap is indirect, from L to A. The least direct gap lies at A."]}, "run_times": {"relaxation_and_ground_state": ["Our DFT code, r²SCAN single point, 3 runs (12 atoms): from 6 s (36 k-points) to 22 s (48 k-points, spin-polarised) on 4 vCPUs (Intel Xeon), summing to 42 s.", "Our DFT code, r²SCAN relaxation, 3 runs (12 atoms): from 7 s (36 k-points, 3 steps) to 20 s (48 k-points, 7 steps) on 4 vCPUs (Intel Xeon), summing to 43 s.", "Our DFT code, r²SCAN relaxation (12 atoms, 240 k-points, 2 steps): 9 s on 16 vCPUs (Intel Xeon).", "Our DFT code, r²SCAN single point with band energies, 2 runs (12 atoms, 48 k-points): 12 s (bands at 40 k-points) and 17 s (bands at 17 k-points) on 4 vCPUs (Intel Xeon).", "Our DFT code, r²SCAN+SOC single point with band energies (12 atoms, 36 k-points, bands at 8 k-points): 10 s on 16 vCPUs (Intel Xeon).", "Together these used 13 vCPU-minutes."]}}